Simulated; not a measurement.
{"series": "Substitutes for As, and its vacancy, at the 90° Shockley partial (As core; double period) in AlAs", "what_changes": "the defect", "about": "These values are gathered from the members' own records, and the series may have further members that aren't given here. A pair of members is compared in the methods that have both. The methods disagree on it if two put it in opposite orders, each by more than any stated margin, and it's otherwise too close to tell if one is within that margin. Signs are counted likewise. A percentage is null where the mean size is within the margin. Agreement between methods doesn't show that they're right.", "quantities": [{"quantity": "the binding energy at the best place found, with the Fermi level at mid-gap unless a note says otherwise, in eV (positive for attraction)", "methods_and_checks": ["Plane-wave PAW DFT, on periodic arrays of dislocations 1 to 4 nm apart. r²SCAN relaxed the structures, and the other methods are single points. This kind of calculation missed its small check against measurements. In Si, r²SCAN binds neutral O 44% and neutral B 90% more strongly than measured, and neutral Au 53% more weakly, though measurements average over sites. A weaker check of sites, mostly against images of nitride alloys, passed with 9 of 10: in eight cases in GaN, AlN and diamond (four from one experiment) r²SCAN puts the solute on the observed side of the core, as its size alone would, and in GaN it picks the dislocation that gathers more Al, but not the one that gathers more Mg. Binding energies in other hosts, and the charge levels, are unchecked."], "members": [{"member": "vacancy", "note": "Its charge is −1 at the core and +1 in the perfect crystal. Its record lists doubts.", "r²SCAN": 2.56, "HSE06": 2.42, "dielectric-dependent r²SCAN hybrid": 2.52}, {"member": "C", "note": "Its charge is −1 at the core and −1 in the perfect crystal. Its record lists doubts.", "r²SCAN": 0.98, "HSE06": 0.98, "dielectric-dependent r²SCAN hybrid": 1.02}, {"member": "N", "note": "Its record lists doubts."}, {"member": "O", "note": "Its charge is −1 at the core and +1 in the perfect crystal. Its record lists doubts.", "r²SCAN": 2.68, "HSE06": 2.43, "dielectric-dependent r²SCAN hybrid": 2.64}, {"member": "Al", "note": "Its charge is −1 at the core and 0 in the perfect crystal. Its record lists doubts.", "r²SCAN": 2.56, "HSE06": 2.5, "dielectric-dependent r²SCAN hybrid": 2.6}, {"member": "Si", "note": "Its charge is −1 at the core and −1 in the perfect crystal. Its record lists doubts.", "r²SCAN": 1.27, "HSE06": 1.26, "dielectric-dependent r²SCAN hybrid": 1.32}, {"member": "P", "r²SCAN": 0.15, "HSE06": 0.15, "dielectric-dependent r²SCAN hybrid": 0.15}, {"member": "S", "note": "Its charge is −1 at the core and +1 in the perfect crystal. Its record lists doubts."}, {"member": "Ga", "note": "Its charge is −1 at the core and 0 in the perfect crystal. Its record lists doubts.", "r²SCAN": 2.25, "HSE06": 2.22, "dielectric-dependent r²SCAN hybrid": 2.29}, {"member": "Ge", "note": "Its charge is −1 at the core and −1 in the perfect crystal. Its record lists doubts.", "r²SCAN": 1.23, "HSE06": 1.24, "dielectric-dependent r²SCAN hybrid": 1.27}, {"member": "Se", "note": "Its charge is −1 at the core and +1 in the perfect crystal. Its record lists doubts."}, {"member": "In", "note": "Its charge is −1 at the core and 0 in the perfect crystal. Its record lists doubts.", "r²SCAN": 2.34, "HSE06": 2.26, "dielectric-dependent r²SCAN hybrid": 2.35}, {"member": "Sb", "r²SCAN": 0.48, "HSE06": 0.47, "dielectric-dependent r²SCAN hybrid": 0.49}, {"member": "Te", "note": "Its charge is −1 at the core and +1 in the perfect crystal. Its record lists doubts.", "HSE06": 0.5}, {"member": "Bi", "HSE06": 0.65, "dielectric-dependent r²SCAN hybrid": 0.67}]}]}